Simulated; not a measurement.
{"formula": "Sc4Rh2Pd", "space_group": "R-3m", "property": "electric field gradients and quadrupole couplings", "method": {"name": "r²SCAN", "program": "our DFT code", "known_error": "In our tests on 74 crystals, 83 quadrupole couplings of various elements lay typically 10% from the measured ones, and within 25% four times in five, though small ones can be far off."}, "notes": ["The gradients are for atoms at rest. Vzz is the tensor's principal value of largest size. A coupling is the size of eQVzz/h, for the isotope's tabulated quadrupole moment Q (Stone, IAEA, INDC(NDS)-0833, 2021). A site's number counts its element's sites in the structure's order.", "The gradient at Pd is what is left of large parts that cancel. In our repeats of gradients over 0.3 × 10²¹ V/m² that passed our other checks, our DFT code's and VASP's sizes differed by over a quarter at 3 of 36 sites of Pd and 12 of 55 of Pt."], "caution": "Some of these results are doubtful; see the notes after them.", "values": {"sites": {"Sc1": {"Vzz_1e21_V_per_m2": -2.61, "asymmetry": 0.0, "Vzz_axis": "along c (along its bonds to Pd and Rh)", "isotope": "45Sc", "quadrupole_coupling_size_MHz": 13.9, "highest_NQR_line_MHz": 2.98}, "Sc2": {"Vzz_1e21_V_per_m2": 2.23, "asymmetry": 0.0, "Vzz_axis": "along c (towards a neighbouring Rh)", "isotope": "45Sc", "quadrupole_coupling_size_MHz": 11.8, "highest_NQR_line_MHz": 2.54}, "Rh": {"Vzz_1e21_V_per_m2": -1.17, "asymmetry": 0.0}, "Pd": {"Vzz_1e21_V_per_m2": -0.85, "asymmetry": 0.0, "isotope": "105Pd", "quadrupole_coupling_size_MHz": 13.5, "highest_NQR_line_MHz": 4.05}}}, "structure": {"cell": {"a": 4.541, "c": 22.188}, "sites": [["Sc", "6c", 0, 0, 0.1279], ["Sc", "6c", 0, 0, 0.3793], ["Rh", "6c", 0, 0, 0.2522], ["Pd", "3a", 0, 0, 0]], "relaxed_in": "r²SCAN", "starting_structure": "a calculated one from the Alexandria database"}, "ground_state": {"method": "r²SCAN", "program": "our DFT code", "energy_above_hull_meV_per_atom": 36, "magnetic_order": "none"}, "notes_on_the_results": {"notes": ["At Rh and Pd, a coarser mesh of k-points may change the gradient by up to a quarter, or by 0.04 × 10²¹ V/m² where it is small."]}, "run_times": {"this_property": ["Our DFT code, r²SCAN single point with electric field gradients (7 atoms, 2,916 k-points): 10 s on 16 vCPUs (AMD EPYC).", "Our DFT code, r²SCAN single point with electric field gradients (7 atoms, 1,372 k-points): 20 s on 4 vCPUs (AMD EPYC).", "Together these used 4.0 vCPU-minutes."]}}